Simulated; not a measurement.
{"formula": "HfNb2Pd9", "space_group": "I4/mmm", "property": "Bader charges", "method": {"name": "r²SCAN, with Bader's analysis of the density", "program": "our DFT code", "known_error": "In our tests on over 100 crystals, our DFT code's and VASP's mean charges of an element differed by 0.01 e in the median, and by about 0.3 e at most, in perchlorates, where our DFT code's match a calculation with all the electrons."}, "notes": ["Sites are numbered by element in the order of the structure's list, and are given only where an element's atoms differ by 0.05 e or more.", "A Bader charge is not an oxidation state: in a salt it's usually smaller, and in an alloy it also counts how the atoms share the space.", "Our own script averages the atoms' charges, and gives any maximum of the density on a bond between two like atoms of a non-metal or metalloid to those atoms.", "Electrons between the atoms, as in an electride, count as an atom's unless the density has a maximum there.", "The values leave out spin–orbit coupling."], "values": {"mean_charges_e": {"Hf": 1.83, "Nb": 1.5, "Pd": -0.54}, "charges_of_unlike_sites_e": {"Pd1": -0.65, "Pd2": -0.48, "Pd3": -0.51, "Pd4": -0.55}, "mean_basin_volumes_Å3": {"Hf": 12.5, "Nb": 12.9, "Pd": 16.4}}, "structure": {"cell": {"a": 3.924, "c": 24.116}, "sites": [["Hf", "2a", 0, 0, 0], ["Nb", "4e", 0, 0, 0.3333], ["Pd", "2b", 0, 0, 0.5], ["Pd", "4d", 0, 0.5, 0.25], ["Pd", "4e", 0, 0, 0.1679], ["Pd", "8g", 0, 0.5, 0.0857]], "relaxed_in": "r²SCAN", "starting_structure": "a calculated one, made by putting other elements into a structure from the Materials Project or the Crystallography Open Database and relaxing it with the learned potential PET-OMat"}, "ground_state": {"method": "r²SCAN", "program": "our DFT code", "energy_above_hull_meV_per_atom": 22, "magnetic_order": "none"}, "run_times": {"this_property": ["Our DFT code, r²SCAN single point with Bader charges (12 atoms, 484 k-points): 68 s on 4 vCPUs (Intel Xeon)."]}}